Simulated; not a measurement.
{"formula": "Be2SnSiP4", "space_group": "I-4", "property": "shifts of the vibrations at Γ with pressure", "method": {"name": "harmonic modes at Γ, from force constants by perturbation theory in r²SCAN, in cells with 2% less and more volume, with the shape and atoms relaxed", "program": "The DFT code, with our own scripts for the modes and their slopes", "known_error": "In our tests on 14 insulators without moments, half of 62 measured slopes, all under 10 cm⁻¹ per GPa, were met within 0.4, and nine in ten within 1.1."}, "notes": ["A Grüneisen parameter is −d ln ν/d ln V, and a slope is that times the frequency over the bulk modulus, both at zero pressure and 0 K.", "In our tests, two codes' Grüneisen parameters differed by up to 0.15 for lines above 170 cm⁻¹, and mostly by up to 0.4 for those from 90 to 150, and none under 90 was compared. For a line near 90 cm⁻¹ that pressure softens fast, they were −5.9 and −4.4.", "Polar modes are taken at their transverse frequencies.", "The values leave out spin–orbit coupling.", "The remaining notes are on the crystal's structure and ground state.", "The gap in r²SCAN is typically 20 to 30% too narrow, by our tests."], "values": {"highest_mode_slope_cm-1_per_GPa": 12.3, "highest_mode_gruneisen_parameter": 1.82, "least_gruneisen_parameter_of_modes_from_50_cm-1": -0.5, "modes": [{"frequency_cm-1": 140, "symmetry": "E", "allowed_in": "Raman and infrared", "gruneisen_parameter": -0.5, "slope_cm-1_per_GPa": -0.8, "kinetic_energy_and_motion": "P 41%, Sn 39%, Si 16%"}, {"frequency_cm-1": 164, "symmetry": "B", "allowed_in": "Raman and infrared", "gruneisen_parameter": 0.2, "slope_cm-1_per_GPa": 0.4, "kinetic_energy_and_motion": "Sn 46%, P 39%"}, {"frequency_cm-1": 240, "symmetry": "E", "allowed_in": "Raman and infrared", "gruneisen_parameter": -0.02, "slope_cm-1_per_GPa": -0.1, "kinetic_energy_and_motion": "P 76%"}, {"frequency_cm-1": 248, "symmetry": "B", "allowed_in": "Raman and infrared", "gruneisen_parameter": -0.06, "slope_cm-1_per_GPa": -0.2, "kinetic_energy_and_motion": "P 56%, Si 30%"}, {"frequency_cm-1": 319, "symmetry": "A", "allowed_in": "Raman", "gruneisen_parameter": 1.13, "slope_cm-1_per_GPa": 4.1, "kinetic_energy_and_motion": "P 100%"}, {"frequency_cm-1": 331, "symmetry": "A", "allowed_in": "Raman", "gruneisen_parameter": 1.04, "slope_cm-1_per_GPa": 3.9, "kinetic_energy_and_motion": "P 100%"}, {"frequency_cm-1": 347, "symmetry": "E", "allowed_in": "Raman and infrared", "gruneisen_parameter": 0.88, "slope_cm-1_per_GPa": 3.5, "kinetic_energy_and_motion": "P 76%, Sn 17%"}, {"frequency_cm-1": 373, "symmetry": "A", "allowed_in": "Raman", "gruneisen_parameter": 1.0, "slope_cm-1_per_GPa": 4.2, "kinetic_energy_and_motion": "P 100%"}, {"frequency_cm-1": 378, "symmetry": "B", "allowed_in": "Raman and infrared", "gruneisen_parameter": 0.87, "slope_cm-1_per_GPa": 3.7, "kinetic_energy_and_motion": "P 83%"}, {"frequency_cm-1": 446, "symmetry": "B", "allowed_in": "Raman and infrared", "gruneisen_parameter": 1.36, "slope_cm-1_per_GPa": 6.9, "kinetic_energy_and_motion": "P 50%, Si 44%; stretches Si–P"}, {"frequency_cm-1": 455, "symmetry": "E", "allowed_in": "Raman and infrared", "gruneisen_parameter": 1.19, "slope_cm-1_per_GPa": 6.1, "kinetic_energy_and_motion": "Si 58%, P 30%; stretches Si–P"}, {"frequency_cm-1": 498, "symmetry": "E", "allowed_in": "Raman and infrared", "gruneisen_parameter": 1.92, "slope_cm-1_per_GPa": 10.9, "kinetic_energy_and_motion": "Be 83%; stretches Be–P"}, {"frequency_cm-1": 552, "symmetry": "B", "allowed_in": "Raman and infrared", "gruneisen_parameter": 1.31, "slope_cm-1_per_GPa": 8.2, "kinetic_energy_and_motion": "Be 77%; stretches Be–P"}, {"frequency_cm-1": 554, "symmetry": "E", "allowed_in": "Raman and infrared", "gruneisen_parameter": 1.53, "slope_cm-1_per_GPa": 9.6, "kinetic_energy_and_motion": "Be 77%, P 21%; stretches Be–P"}, {"frequency_cm-1": 598, "symmetry": "B", "allowed_in": "Raman and infrared", "gruneisen_parameter": 1.82, "slope_cm-1_per_GPa": 12.3, "kinetic_energy_and_motion": "Be 84%, P 16%; stretches Be–P"}], "bulk_modulus_GPa": 88, "percent_change_of_axes_for_1_percent_of_volume": {"a": 0.34, "c": 0.33}}, "structure": {"cell": {"a": 5.262, "c": 10.539}, "sites": [["Be", "2a", 0, 0, 0], ["Be", "2c", 0, 0.5, 0.25], ["Sn", "2b", 0, 0, 0.5], ["Si", "2d", 0, 0.5, 0.75], ["P", "8g", 0.2187, 0.2283, 0.1327]], "relaxed_in": "r²SCAN", "starting_structure": "a calculated one from the Open Quantum Materials Database"}, "ground_state": {"method": "r²SCAN", "program": "dft", "energy_above_hull_meV_per_atom": 18, "magnetic_order": "none"}, "notes_on_the_results": {"notes": ["A separate calculation of its harmonic spectrum, by frozen waves, found no imaginary mode at its own wavevectors."]}, "run_times": {"this_property": ["r²SCAN relaxation in a fixed cell, 5 runs (8 atoms, 245 k-points): from 5 s (1 step) to 10 s (3 steps) on 16 vCPUs (AMD EPYC), summing to 40 s.", "r²SCAN DFPT Γ-point phonons with their ground state, 3 runs (8 atoms, 5×5×5 k-mesh): 9 to 14 s each on 16 vCPUs, summing to 36 s.", "Together these used 20 vCPU-minutes."]}}